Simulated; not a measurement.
{"formula": "Nb12VAl3", "space_group": "Pmmm", "property": "relaxed structure and formation energy", "method": {"name": "r²SCAN", "program": "dft", "known_error": "On magnetic metals in our tests, it missed measured formation enthalpies by 0.08 eV per atom and volumes by 2% on average. Its competing phases and elements may have used any of our builds. Put on one zero, their energies agreed within 0.13 meV per atom in nine of ten, but about one magnetic run in fifty ended in another state."}, "notes": ["A learned potential took the relaxation's first steps, and DFT finished it. No distortion of lower symmetry was looked for, except any that an order of spins or orbitals brings, so the crystal may be unstable against one.", "The hull is built from a list of measured and predicted phases of these elements, in the same method. Most of those were relaxed by a learned potential and then loosely by DFT, which in a few left the potential's cell as it was.", "In our tests the cohesive energies of 22 transition metals missed by 0.4 eV per atom on average, and a compound carries its elements' errors in proportion.", "The states at the Fermi level are averaged over about 0.1 eV.", "A label such as Nb1 counts that element's sites, in the structure's order.", "The formation energy is relative to bcc Nb, bcc V and fcc Al.", "Our list of phases has no other structure of this formula, so none was compared.", "r²SCAN can give a metal moments that are too large, or that the real one lacks, and can choose the wrong order."], "caution": "Some of these results are doubtful; see the notes after them.", "values": {"formation_energy_eV_per_atom": -0.184, "energy_above_hull_meV_per_atom": 22, "cohesive_energy_eV_per_atom": 5.97, "band_gap_eV": 0.0, "states_at_fermi_level_per_eV_per_atom": 1.05, "unenhanced_sommerfeld_coefficient_mJ_per_K2_per_mol_of_atoms": 2.47, "density_g_per_cm3": 7.45, "volume_Å3_per_atom": 17.36, "magnetic_order": "ferromagnetic", "kind_of_order_is_decided_in_this_method": false, "net_moment_μB_per_formula_unit": 0.84, "dimensions_of_bonding": 3, "is_polar": false, "nearest_neighbours_Å": {"Nb–Nb": 2.53, "Nb–V": 2.86, "Nb–Al": 2.89}, "neighbours": {"Nb1 and Nb3": "10 Nb (2 at 2.54 to 2.63 and 8 at 3.15 to 3.18 Å), 2 V at 2.88 to 2.90 Å and 2 Al at 2.90 to 2.92 Å", "Nb2 and Nb4": "10 Nb (2 at 2.53 to 2.64 and 8 at 3.17 to 3.19 Å) and 4 Al at 2.89 to 2.90 Å", "Nb5": "10 Nb (2 at 2.55 to 2.65 and 8 at 3.15 to 3.18 Å), 1 V at 2.86 Å and 3 Al at 2.90 Å", "V": "12 Nb (4 at 2.86, 4 at 2.88 and 4 at 2.90 Å) [icosahedron]", "Al1 and Al2": "12 Nb at 2.89 to 2.92 Å [icosahedron]"}, "lowest_mixture_of_other_formulas": [{"formula": "Nb2Al", "space_group": "P4_2/mnm", "share_of_atoms": 0.469, "formation_energy_eV_per_atom": -0.349, "structure_is_from": "the Materials Project"}, {"formula": "Nb", "share_of_atoms": 0.406}, {"formula": "NbV2Al", "space_group": "Fm-3m", "share_of_atoms": 0.125, "formation_energy_eV_per_atom": -0.335, "structure_is_by_analogy": true}], "energy_above_that_mixture_meV_per_atom": 22}, "structure": {"cell": {"a": 5.168, "b": 5.206, "c": 10.323}, "sites": [["Nb", "2i", 0.2546, 0, 0], ["Nb", "2j", 0.2557, 0, 0.5], ["Nb", "2r", 0, 0.5, 0.123], ["Nb", "2r", 0, 0.5, 0.3749], ["Nb", "4v", 0.5, 0.2549, 0.2481], ["V", "1f", 0.5, 0.5, 0], ["Al", "1h", 0.5, 0.5, 0.5], ["Al", "2q", 0, 0, 0.2507]], "relaxed_in": "r²SCAN", "before_relaxation": {"source": "a calculated one from the Alexandria database", "space_group": "Pmmm", "cell": {"a": 5.2, "b": 5.232, "c": 10.359}, "sites": [["Nb", "2i", 0.2535, 0, 0], ["Nb", "2j", 0.2538, 0, 0.5], ["Nb", "2r", 0, 0.5, 0.1238], ["Nb", "2r", 0, 0.5, 0.3747], ["Nb", "4v", 0.5, 0.2533, 0.2474], ["V", "1f", 0.5, 0.5, 0], ["Al", "1h", 0.5, 0.5, 0.5], ["Al", "2q", 0, 0, 0.2506]]}}, "notes_on_the_results": {"notes": ["The magnetic order is undecided, since the lowest states are too close to rank with confidence."]}, "run_times": {"relaxation_and_ground_state": ["The learned potential PET-OMat, first guess at the structure, which DFT may not use (16 atoms): 8 s on 4 vCPUs (Intel Xeon).", "r²SCAN single point, 2 runs (16 atoms): 18 s (36 k-points, spin-polarised) and 25 s (180 k-points, light settings) on 4 vCPUs (AMD EPYC).", "r²SCAN single point, 13 runs (spin-polarised): from 12 s (16 atoms, 180 k-points, light settings) to 67 s (32 atoms, 160 k-points) on 16 vCPUs (AMD EPYC), summing to 5.9 min.", "r²SCAN relaxation, 3 runs (spin-polarised): from 44 s (16 atoms, 144 k-points, 7 steps) to 1.8 min (32 atoms, 160 k-points, 4 steps) on 16 vCPUs (AMD EPYC), summing to 3.6 min.", "r²SCAN single point, 3 runs (spin-polarised, light settings): from 85 s (32 atoms, 96 k-points) to 5.3 min (64 atoms, 40 k-points) on 16 vCPUs (AMD EPYC), summing to 8.5 min.", "r²SCAN single point with band energies (16 atoms, 320 k-points, bands at 170 k-points, spin-polarised): 39 s on 16 vCPUs (AMD EPYC).", "Together these used 5.0 vCPU-hours."]}}